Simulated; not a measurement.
{"formula": "Cu2GeS3", "space_group": "Cc", "property": "each d shell's own U and V, and the gap and moments with them", "method": {"name": "linear response for U and V in r²SCAN, starting from the crystal as relaxed in r²SCAN", "program": "dft", "settings": {"element": "Cu"}, "run_in": "r²SCAN+U+V", "as_run": ["Linear response in the DFT code, in r²SCAN, gives this crystal no U. Cu has a full d shell, with every orbital at least 96% filled, and a full shell barely responds to a shift of its levels, so that a U from it would mean nothing."], "in_general": "U, the repulsion within a d shell, and V, that with the ligands' p shells, come from their occupations' response to shifted levels, self-consistently in r²SCAN, on the ground state's structure and magnetic order. A U belongs to its functional and orbitals, here the 2+ ions'. Gaps missed measured ones by 0.4 eV on average in chlorides, bromides and chalcogenides, and 1 in oxides. MnF₂'s is over 3 eV too narrow. The DFT code calculates the states, their responses and each U and V. Our own scripts take means, gaps and orbitals' shares from its outputs, and the middle of any V that it gives only as a range."}, "structure": {"cell": {"a": 6.423, "b": 11.211, "c": 6.443, "beta": 109.05}, "sites": [["Cu", "4a", 0, 0.0848, 0], ["Cu", "4a", 0.0043, 0.2521, 0.4993], ["Ge", "4a", 0.02, 0.4126, 0.0186], ["S", "4a", 0.3796, 0.0824, 0.1328], ["S", "4a", 0.3807, 0.2471, 0.6259], ["S", "4a", 0.384, 0.4155, 0.1243]], "relaxed_in": "r²SCAN", "starting_structure": "a calculated one from the Materials Project"}, "values": {"mean_U_by_linear_response_in_r²SCAN_in_eV": null, "mean_V_to_the_ligands_by_linear_response_in_r²SCAN_in_eV": null, "band_gap_by_r²SCAN+U+V_in_eV": null, "band_gap_by_r²SCAN+U_with_its_own_U_and_no_V_in_eV": null, "largest_moment_of_an_atom_by_r²SCAN+U+V_in_μB": null}, "notes_on_the_results": {"notes": ["Linear response in the DFT code, in r²SCAN, gives this crystal no U. Cu has a full d shell, with every orbital at least 96% filled, and a full shell barely responds to a shift of its levels, so that a U from it would mean nothing."]}, "run_times": {"this_calculation": ["r²SCAN+U+V ground state (12 atoms, 6 k-points): 3 s on 16 vCPUs (AMD EPYC)."]}}